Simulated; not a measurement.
{"formula": "Mg11Rh4In9", "space_group": "Cmmm", "property": "Bader charges", "method": {"name": "r²SCAN, with Bader's analysis of the density", "program": "our DFT code", "known_error": "In our tests on over 100 crystals, our DFT code's and VASP's mean charges of an element differed by 0.01 e in the median, and by about 0.3 e at most, in perchlorates, where our DFT code's match a calculation with all the electrons."}, "notes": ["Sites are numbered by element in the order of the structure's list, and are given only where an element's atoms differ by 0.05 e or more.", "A Bader charge is not an oxidation state: in a salt it's usually smaller, and in an alloy it also counts how the atoms share the space.", "Our own script averages the atoms' charges, and gives any maximum of the density on a bond between two like atoms of a non-metal or metalloid to those atoms.", "Electrons between the atoms, as in an electride, count as an atom's unless the density has a maximum there."], "structure": {"cell": {"a": 13.771, "b": 20.528, "c": 3.388}, "sites": [["Mg", "2a", 0, 0, 0], ["Mg", "4g", 0.3118, 0, 0], ["Mg", "4i", 0, 0.1564, 0], ["Mg", "4i", 0, 0.3729, 0], ["Mg", "8p", 0.2522, 0.3298, 0], ["Rh", "8q", 0.1461, 0.4019, 0.5], ["In", "2c", 0.5, 0, 0.5], ["In", "8q", 0.1091, 0.2623, 0.5], ["In", "8q", 0.1496, 0.074, 0.5]], "relaxed_in": "r²SCAN", "starting_structure": "a calculated one from the Alexandria database"}, "values": {"mean_charges_e": {"Mg": 1.53, "Rh": -1.99, "In": -0.98}, "charges_of_unlike_sites_e": {"Mg1": 1.5, "Mg2": 1.56, "Mg3": 1.46, "Mg4": 1.56, "Mg5": 1.54, "In1": -0.14, "In2": -1.05, "In3": -1.13}, "mean_basin_volumes_Å3": {"Mg": 6.7, "Rh": 28.9, "In": 32.1}}, "ground_state": {"method": "r²SCAN", "program": "our DFT code", "energy_above_hull_meV_per_atom": 34, "magnetic_order": "none"}, "run_times": {"this_property": ["Our DFT code, r²SCAN single point with Bader charges (24 atoms, 192 k-points): 47 s on 16 vCPUs (Intel Xeon)."]}}